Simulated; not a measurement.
{"step": "Ir(EtCp)(chd)* + O* → Ir(chd)* + cyclo[C(CH2CH3)(O)CHCHCHCH]*", "abbreviations": {"EtCp": "ethylcyclopentadienyl, C7H9", "chd": "1,3-cyclohexadiene, C6H8"}, "face": "Ir(211)", "about": "Part of a network of reactions for the thermal atomic layer deposition of Ir on itself. The slab was cut from the crystal at rev-vdW-DF2's lattice (a = 3.859 Å), and is 8.5 Å thick, with its lowest 50% of atoms held. It has (111) terraces three atoms wide, between (100) steps. In rev-vdW-DF2's tests of this slab with Cl, CO and an adatom, a finer k-mesh than the energies' moved an energy of adsorption by up to 0.008 eV (0.4%), a wider cell (where the site was the same) by 0.009 eV (0.5%), and more held layers by 0.02 eV (1.2%), where the percentages are of those energies' mean size.", "method": "Plane-wave PAW DFT in our DFT code. rev-vdW-DF2 made the structures and vibrations, from starts that learned potentials proposed, and r²SCAN+rVV10, optB88-vdW and RPBE are single points on those structures. optB88-vdW is close kin to rev-vdW-DF2, so their agreement shows little, and RPBE has no dispersion, so it binds large fragments too weakly. A star marks what is adsorbed. Each fragment is alone in its cell on a clean face, where a film that grows is crowded and rough. Energies are electronic, with no zero-point energy unless they say so. The slab is Ir120, with its lowest 60 atoms held, in a cell of 1.82 nm² by 27.5 Å, with a dipole correction. Its k-mesh is 2×2 shifted for structures and 2×2 shifted for energies, which are extrapolated from a Gaussian smearing of 0.2 eV. Each energy had a search for lower electronic states. rev-vdW-DF2's also tested for a magnet, and the other methods have spin only where it found one. Wavenumbers are with the slab held still, so by the reduced mass the stretch of a bond to one of its atoms is too low, by up to about half where that atom is much the lighter. Reactants and products are each at their lowest found, and apart, from runs that aren't among those timed here. For a metal complex that any cycle doses, a whole silane, H2, O2, O3 and N2O, that is only among the forms in which it lands from the gas. Atoms count as bonded within 1.22 times the sum of their covalent radii plus 0.1 Å, and hollows of different stacking aren't told apart.", "search": "The learned potential PET-MAD began 64 scans, and refined the lowest. Another learned potential climbed from 32 copies of the lowest tops. DFT tried 1 of the lowest paths, and a lower one may exist. Moves between sites and conformers are taken to be faster than the step. One calculator jumped between all these structures, which is the likely cause of any warning on its trajectory's energy.", "known_errors": ["Against 15 barriers of small molecules on Ru, Rh, Ir and NiAl, derived from measurements (three are those of functionals that match molecular beams, one of them RPBE), the mean absolute error was 0.41 eV (46% of the mean size) in rev-vdW-DF2, 0.50 (55%) in r²SCAN+rVV10, 0.35 (39%) in optB88-vdW and 0.16 (18%) in RPBE. On average rev-vdW-DF2 put the 7 from the gas 0.56 eV (77%) too low, the 5 splittings on the surface 0.29 eV (31%) too low and the 3 recombinations 0.28 eV (22%) too high. In rev-vdW-DF2, 29 differences between them of over 0.2 eV (0.87 on average) were 58% off, and 86% had the right sign. So rev-vdW-DF2 missed our pass mark (0.2 eV and 25%, with differences under 50% off and 85% right in sign). RPBE met it. Trends between faces are barely tested. No measured case had a halogen, a precursor or a large ligand, or was on Mo or a silicide.", "In all 26 whole reactions that were checked against tabulated enthalpies (of metal halides, carbonyls and RuO₄), all four methods put the way from the gaseous precursor to the film too far uphill, by a mean 1.6 to 1.9 eV a molecule (47% to 57% of the mean size). Their spread doesn't show this error, and how it's shared among the steps is unknown.", "A random 162 steps were searched again on PET-MAD alone, about three times as hard and from another seed. In rev-vdW-DF2 its top was over 0.1 eV lower (about 14% of a typical barrier) in 24, and that much higher in 11. Only 10 of the lower ones were converged saddles that lead to the products, and those were at most 0.5 eV lower.", "As a test of the program alone, VASP made r²SCAN+rVV10 single points on the same structures for 1099 steps of smaller fragments without spin. Its barriers differed from our DFT code's by a mean 0.004 eV (0.6% of their mean size), and by at most 0.03."], "outcome": "On the lowest proposed path DFT couldn't converge this step's saddle, so the barrier is only an estimate, which may be too high or too low. The top is no stationary point: DFT relaxed it with its reacting coordinates held where PET-MAD's path was highest, and with springs on any other bond within the adsorbate that was about to part. Its distances from the slab were held too, as a first relaxation slid away from that point or was otherwise unsound. ", "reaction_energy_eV": {"rev-vdW-DF2": -0.46, "r²SCAN+rVV10": -0.48, "optB88-vdW": -0.48, "RPBE": -0.72, "range": "0.26 eV, 49% of their mean size (0.02 eV without RPBE)", "signs": "agree"}, "in_rev-vdW-DF2": {"apart": {"Ir(EtCp)(chd)*": "Ir to 5 Ir; C to 1 Ir (×5)", "O*": "O to 2 Ir", "Ir(chd)*": "Ir to 5 Ir; C to 1 Ir (×2)", "cyclo[C(CH2CH3)(O)CHCHCHCH]*": "O to 1 Ir; C to 1 Ir (×4)"}, "at_the_top": {"bonds_to_the_slab_Å": {"Ir1–Ir(s)": [2.49, 3.04], "C10–Ir(s)": [2.31], "C12–Ir(s)": [2.16], "C14–Ir(s)": [2.17], "C16–Ir(s)": [2.22], "O32–Ir(s)": [2.02]}, "own_bonds_Å": {"C2–C6": 1.53, "C6–C9": 1.54, "C9–C10": 1.53, "C10–C12": 1.44, "C12–C14": 1.45, "C9–C16": 1.55, "C14–C16": 1.46, "Ir1–C18": 2.17, "Ir1–C20": 2.14, "C18–C20": 1.43, "Ir1–C22": 2.16, "C20–C22": 1.44, "C22–C24": 1.52, "C24–C27": 1.53, "Ir1–C30": 2.16, "C18–C30": 1.44, "C27–C30": 1.51, "C9–O32": 1.42}, "bader_charge_e": -0.09, "bader_charges_e": {"Ir1": 0.35, "C2": 0.03, "C6": 0.05, "C9": 0.54, "C10": -0.13, "C12": -0.09, "C14": -0.12, "C16": -0.13, "C18": -0.1, "C20": -0.09, "C22": -0.05, "C24": 0.03, "C27": 0.04, "C30": -0.06, "O32": -0.93}, "work_function_eV": {"clean": 5.53, "with_it": 4.19}, "d_band_centre_of_the_bonded_atoms_when_clean_eV": -2.08, "largest_move_of_a_slab_atom_Å": 0.16, "wavenumbers_cm-1": "16i 13 24 69 81 90 103 111 125 132 154 197 255 261 277 281 323 354 377 382 390 423 450 504 524 561 571 574 586 621 712 729 758 768 783 818 824 828 845 847 865 893 908 933 937 946 956 966 982 990 997 1015 1030 1047 1061 1073 1085 1097 1112 1129 1141 1174 1230 1234 1266 1269 1294 1301 1315 1332 1351 1361 1365 1391 1399 1419 1422 1449 1456 2461 2529 2915 2928 2939 2947 2983 3009 3013 3021 3045 3051 3056 3066 3088 3106 3117"}}, "notes": ["Whatever has over nine atoms other than H is in a wider cell than the rest. Each energy is taken against its own cell's clean slab."], "doubts": ["Some of these results are doubtful; see the notes after them."], "notes_on_the_results": {"doubts": ["Ir(EtCp)(chd)* has a ring that lies on the slab, and holds its Ir by only one carbon, so it's well on the way to splitting."]}, "run_times": ["a search for a fragment's poses with the learned potential PET-MAD (151 atoms): 2,101 s on 16 vCPUs (AMD EPYC).", "a search for a step's saddles with the learned potential PET-MAD (152 atoms): 7,954 s on 16 vCPUs (Intel Xeon).", "rev-vdW-DF2 search for a saddle and its ends in our DFT code, with the learned potential PET-MAD choosing the steps (152 atoms): 19,525 s on 16 vCPUs (Intel Xeon).", "rev-vdW-DF2 relaxation of a slab in our DFT code (120 atoms): 117 s on 16 vCPUs (AMD EPYC).", "rev-vdW-DF2 single point on a slab in our DFT code, with a search for lower electronic states, 3 runs (120 to 152 atoms): 104 to 1,015 s each on 16 vCPUs (AMD EPYC, Intel Xeon).", "r²SCAN+rVV10 single point on a slab in our DFT code, with a search for lower electronic states, 2 runs (120 to 152 atoms): 311 to 393 s each on 16 vCPUs (AMD EPYC).", "optB88-vdW single point on a slab in our DFT code, with a search for lower electronic states, 2 runs (120 to 152 atoms): 109 to 120 s each on 16 vCPUs (AMD EPYC).", "RPBE single point on a slab in our DFT code, with a search for lower electronic states, 2 runs (120 to 152 atoms): 76 to 115 s each on 16 vCPUs (AMD EPYC, Intel Xeon).", "searches for saddles and their ends with a learned potential, and not DFT (152 atoms): 36 s on one shared H100.", "rev-vdW-DF2 relaxation of a held top in our DFT code, with the learned potential PET-MAD choosing the steps (152 atoms): 324 s on 16 vCPUs (Intel Xeon).", "rev-vdW-DF2 force constants of an adsorbate by finite differences in our DFT code, 6 runs (152 atoms): 1,758 to 3,179 s each on 16 vCPUs (AMD EPYC, Intel Xeon)."]}